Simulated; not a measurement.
{"material": "amorphous Si₅₉Ge₂₄Al₁₇ oxide", "nominal_atomic_percent": {"Al": 5.83, "Ge": 8.23, "O": 65.69, "Si": 20.24}, "how_its_cells_were_made": "The learned potential PET-MAD-S 1.6 cooled 6 melts of about 99 atoms (starting temperature 3800 to 4400 K) at 84 to 96 K/ps, with its pressure corrected to DFT's, to 45% of their starting temperature, and then to 300 K in a few ps. VASP, in r²SCAN+rVV10 without spin, then relaxed each glass's atoms and volume at 0 K. Springs kept the hot anions from pairing. So fast a quench leaves more disorder than a real glass has, and the composition may really crystallise or unmix.", "cells": 6, "density": {"method": "The volume that VASP's r²SCAN+rVV10 gave after the learned potential's quench.", "known_error": "It was 4% from the measured density (root mean square) in 45 oxide glasses and dense films.", "g_per_cm3": 2.69}, "thermal_conductivity": {"method": "Calculated by the harmonic theory of Allen and Feldman, in r²SCAN+rVV10 without spin, by our plane-wave PAW DFT code. That relaxed each cell's atoms again at its volume, to 0.003 eV/Å, and found its force constants by perturbation theory, at 500 eV and Γ. They were interpolated to 4×4×4 wavevectors, with the long-ranged forces of the Born charges. A mode's diffusivity sums its couplings to the others by the heat flux, and we gave that sum's delta function a Gaussian's standard deviation of 1.4 to 1.5 meV, which is four spacings of the lower half of the modes. The modes have Bose–Einstein statistics, and the structure is frozen at every temperature. Anharmonicity, the long free paths of sound waves, any electrons' heat and a film's interfaces are left out.", "known_error": "It usually reads low, and it failed its check on films. For about 55 bulk oxide glasses at room temperature, it gave a median 0.8 of the measured value, and 0.65 to 1.1 for eight in ten. About a quarter of those were measured as diffusivities, which we multiplied by our own heat capacities. For 19 oxide and nitride films the median was 0.8 too, but that range was 0.5 to 1.6, and it predicted the changes between one laboratory's films no better than assuming none. In–Zn and In–Ga–Zn oxides read 0.45 to 0.75, and no oxide of Hf or Zr could be checked. Other temperatures are nearly unchecked, and the cold values can be much lower still, as Si₃N₄'s was at 100 K.", "numerical_tests": "In tests on three to fourteen oxide cells each, other k-points, a higher cutoff or HSE06 moved the value at 300 K by under 2%. Twice the atoms moved Al₂O₃'s by 2%, and SiO₂'s by −1 ± 8%. VASP's force constants, with our own sum, agreed within 3% in two cells.", "at_300_k_w_per_m_k": 0.773, "its_standard_error_over_the_cells": 0.01, "by_cell_at_300_k_w_per_m_k": {"1": 0.796, "2": 0.795, "3": 0.77, "4": 0.748, "5": 0.795, "6": 0.735}, "thermal_diffusivity_at_300_k_mm2_per_s": 0.438, "by_temperature_w_per_m_k": {"100 K": 0.421, "150 K": 0.563, "200 K": 0.657, "250 K": 0.724, "300 K": 0.773, "400 K": 0.841, "500 K": 0.883, "600 K": 0.911}}, "minimum_thermal_conductivity": {"method": "Cahill and Pohl's formula, for comparison, with the speeds of sound from Voigt's averages of VASP's r²SCAN+rVV10 elastic constants. For those a learned potential proposed how the ions follow a strain.", "known_error": "For about 75 oxides and nitrides, the value at 300 K was a median 1.0 times the measured one, and 0.7 to 1.6 for eight in ten. Such cells' Young's moduli average about a fifth under the measured ones, so the speeds are probably a tenth low.", "longitudinal_and_transverse_speeds_km_per_s": [5.23, 3.15], "at_300_k_w_per_m_k": 0.95, "at_high_temperature_w_per_m_k": 1.1}, "thermodynamics": {"method": "Our harmonic sums over the same r²SCAN+rVV10 modes of our DFT code, at constant volume.", "known_error": "They weren't checked against measurements. They leave out anharmonicity, expansion, the glass transition and the configurational entropy.", "heat_capacity_j_per_g_k": {"100 K": 0.248, "150 K": 0.381, "200 K": 0.491, "250 K": 0.582, "300 K": 0.657, "400 K": 0.77, "500 K": 0.845, "600 K": 0.895}, "vibrational_entropy_at_300_k_j_per_k_and_mole_of_atoms": 15.4, "zero_point_energy_mev_per_atom": 96.3}, "vibrations": {"method": "Our sums over the same harmonic r²SCAN+rVV10 modes and Allen–Feldman diffusivities of our DFT code, with the cells pooled. A participation ratio is 1 where all atoms share a mode's energy equally.", "known_error": "They weren't checked against measurements. In four cells of various glasses, VASP's wavenumbers agreed within about 5 cm⁻¹ (root mean square). So small a cell describes the lowest band poorly, and overstates a localised mode's participation ratio.", "columns": ["per cent of the modes", "their mean diffusivity in mm²/s", "per cent of the conductivity at 300 K", "their mean participation ratio at Γ", "per cent of the infrared intensity at Γ, by the Born charges of every cell"], "by_wavenumber_per_cm": {"0 to 100": [7.0, 0.833, 21.0, 0.44, 0.1], "100 to 200": [13.0, 0.675, 30.7, 0.47, 0.8], "200 to 300": [13.9, 0.469, 21.2, 0.45, 2.9], "300 to 400": [12.6, 0.319, 11.7, 0.43, 5.7], "400 to 500": [9.8, 0.255, 6.3, 0.39, 8.0], "500 to 600": [6.8, 0.194, 2.8, 0.29, 4.4], "600 to 700": [6.7, 0.205, 2.4, 0.26, 6.1], "700 to 800": [6.4, 0.163, 1.4, 0.23, 6.8], "800 to 900": [4.9, 0.097, 0.5, 0.13, 8.7], "900 to 1000": [4.8, 0.088, 0.3, 0.09, 15.7], "1000 to 1100": [7.5, 0.19, 0.9, 0.17, 27.0], "1100 to 1200": [5.3, 0.239, 0.6, 0.14, 11.2], "1200 to 1300": [1.2, 0.167, 0.1, 0.06, 2.4]}}, "dielectric_response": {"method": "Perturbation theory in r²SCAN+rVV10 by our DFT code, on a shifted 2×2×2 mesh, with the ions' part from the harmonic modes at Γ. One soft mode can dominate that part in a cell, so these are medians over every cell.", "known_error": "These weren't themselves checked against measurements. In 356 oxide cells both constants were a median 2% above those of a method in VASP, whose static constant erred by about 25% against measured oxides. That one was 1.6 to 1.8 times too high for five of nine films with much La or Zr, and only 0.4 to 0.6 of the four highest measured constants, those of Nb₂O₅, SrTa₂O₆, LaLuO₃ and a bismuth borate.", "electronic_dielectric_constant": 2.34, "static_dielectric_constant": 4.65, "mean_born_charges_e": {"Al": 2.66, "Ge": 3.14, "O": -1.62, "Si": 3.21}}, "run_times": ["r²SCAN+rVV10 relaxation, perturbation theory with a field and Allen–Feldman sums in our DFT code, 6 runs (97 to 99 atoms): 425 to 541 s each on 16 vCPUs (AMD EPYC)."]}